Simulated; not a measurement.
{"formula": "K2Zn3AcF12", "space_group": "R-3m", "property": "magnetic ground state among collinear orders", "method": {"name": "r²SCAN", "program": "dft", "known_error": "On oxides and halides that come out as metals without a U in our tests, it told rightly whether a magnet has a net moment or is an antiferromagnet in 25 of 44, and gave moments to 32 of 38 that have no magnetic order."}, "notes": ["The moments are spins alone, and a site's is that within a sphere whose radius is about 0.4 of its atom's shortest bond.", "A label such as F1 counts that element's sites, in the structure's order.", "The values with spin–orbit coupling rest on a further run, with no atom moved and the spins started along c. All the others leave it out.", "Without a U, r²SCAN can turn an insulating oxide or halide with moments into a metal.", "r²SCAN can give a metal moments that are too large, or that the real one lacks, and can choose the wrong order."], "caution": "Some of these results are doubtful; see the notes after them.", "structure": {"cell": {"a": 7.541, "c": 16.328}, "sites": [["K", "6c", 0, 0, 0.3888], ["Zn", "9d", 0.5, 0, 0.5], ["Ac", "3a", 0, 0, 0], ["F", "18h", 0.1243, 0.8757, 0.1391], ["F", "18h", 0.1464, 0.8536, 0.7165]], "relaxed_in": "r²SCAN", "starting_structure": "a calculated one from the Alexandria database"}, "values": {"magnetic_order": "ferromagnetic", "kind_of_order_is_decided_in_this_method": false, "net_moment_μB_per_formula_unit": 1.0, "magnetisation_T": 0.043, "site_moments_μB": {"Zn": 0.12, "F1": 0.04, "F2": 0.07}, "spin_polarisation_at_fermi_level_percent": -100, "whole_band_gap_of_the_insulating_spin_eV": 6.09, "with_spin_orbit": {"net_spin_moment_μB_per_formula_unit": 1.0}, "without_it_on_the_same_k_points": {"net_spin_moment_μB_per_formula_unit": 1.0}, "list_of_orders": [{"order": "parallel spins", "energy_meV_per_magnetic_atom": 0}, {"order": "no moments", "energy_meV_per_magnetic_atom": 25}]}, "ground_state": {"method": "r²SCAN", "program": "dft", "energy_above_hull_meV_per_atom": 54}, "notes_on_the_results": {"notes": ["By their coarse meshes of k-points, the list's energies can be several meV off.", "The polarisation is averaged over about 0.1 eV, and is negative since it favours the minority spin.", "The magnetic order is undecided, since a rougher run with opposed spins, which are slight within the atomic spheres, ended near or below parallel spins and wasn't followed up. The values are for the lowest of the other states.", "No state is clearly lower than this one, of those found from seven collinear starts. The list's distances and energies, per Zn, are from rougher runs with fewer k-points, on the structure relaxed from parallel spins. With the two compared states relaxed and with the full k-points, the best other state lies 25 meV per Zn higher. One rougher run, whose opposed spins are slight within the atomic spheres, ended 0.4 meV per Zn above parallel spins, and isn't counted among the other states. So parallel spins may lead by less or not at all.", "The ground state's Fermi level lies about 0.1 eV below a gap of about 5.8 eV, with 1 hole between them for every 18 atoms. It is a half-metal, with its gap in the majority spin."]}}